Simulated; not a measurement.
{"formula": "TlVCl3", "space_group": "P6_3/mmc", "property": "band gap", "method": {"name": "HSE06, without phonons or spin–orbit coupling, but for the values that name the coupling", "program": "dft", "known_error": "In our tests on 44 magnetic insulators of 3d metals, HSE06 missed the measured gap, mostly an edge of absorption, by 0.7 eV on average, and was usually too wide."}, "notes": ["Whether the gap is direct is judged in the zone of the magnetic cell, which is twice as large as the crystal's primitive cell and folds its bands.", "Excitations within a partly filled d shell can absorb light far below this gap.", "That is with the moments along c, and is only an estimate, since a magnet's band edges may be other states in the two methods.", "The remaining notes are on the crystal's structure and ground state.", "r²SCAN+U+rVV10 can choose the wrong magnetic order, or give one to a crystal that really has none."], "structure": {"cell": {"a": 6.887, "c": 5.932}, "sites": [["Tl", "2c", "1/3", "2/3", 0.25], ["V", "2a", 0, 0, 0], ["Cl", "6h", 0.8341, 0.6682, 0.25]], "relaxed_in": "r²SCAN+U+rVV10 (U = 1 eV on V)", "starting_structure": "a calculated one from the Materials Project"}, "values": {"band_gap_eV": 3.51, "gap_type": "indirect", "least_direct_gap_eV": 3.58, "band_gap_with_spin_orbit_eV": 3.01, "sizes_of_the_largest_moments_within_atomic_spheres_μB": {"V": 2.42}}, "ground_state": {"method": "r²SCAN+U+rVV10", "program": "dft", "energy_above_hull_meV_per_atom": 0, "band_gap_eV": 2.79, "band_gap_with_spin_orbit_eV": 2.29, "magnetic_order": "antiferromagnetic"}, "notes_on_the_results": {"notes": ["The gap with spin–orbit coupling is HSE06's, less the 0.50 eV that the coupling takes from the gap in r²SCAN+U+rVV10 on this structure."]}, "run_times": {"this_property": ["HSE06 single point with band energies (20 atoms, 18 k-points, bands at 8 k-points, spin-polarised): 46 s on 16 vCPUs (AMD EPYC)."]}}